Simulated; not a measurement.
{"formula": "LuAuGe", "space_group": "P6_3mc", "property": "relaxed structure and formation energy", "method": {"name": "r²SCAN", "program": "our DFT code", "known_error": "On alloys and other crystals with few anions or none in our tests, it missed measured formation enthalpies by 0.05 eV per atom and volumes by 1.5% on average. Its competing phases and elements may have used any of our builds. Put on one zero, their energies agreed within 0.13 meV per atom in nine of ten, but about one magnetic run in fifty ended in another state."}, "notes": ["A learned potential took the relaxation's first steps, and DFT finished it. No distortion of lower symmetry was looked for, except any that an order of spins or orbitals brings, so the crystal may be unstable against one.", "The values with spin–orbit coupling rest on a further run, with no atom moved. All the others leave it out. In our tests on six compounds, our DFT code and VASP differed by 0.01 eV per atom on average in the coupling's effect on the formation energy.", "The hull is built from a list of measured and predicted phases of these elements, in the same method. Most of those were relaxed by a learned potential and then loosely by DFT, which in a few left the potential's cell as it was.", "In our tests the cohesive energies of 22 transition metals missed by 0.4 eV per atom on average, and a compound carries its elements' errors in proportion.", "The states at the Fermi level are averaged over about 0.1 eV.", "The formation energy is relative to hcp Lu (ferromagnetic in r²SCAN, unlike the real metal; the moments lower that metal by about 25 meV per Lu atom), fcc Au and diamond Ge."], "caution": "Some of these results are doubtful; see the notes after them.", "values": {"formation_energy_eV_per_atom": -0.822, "energy_above_hull_meV_per_atom": 0, "cohesive_energy_eV_per_atom": 4.7, "band_gap_eV": 0.0, "states_at_fermi_level_per_eV_per_atom": 0.11, "unenhanced_sommerfeld_coefficient_mJ_per_K2_per_mol_of_atoms": 0.25, "density_g_per_cm3": 12.35, "volume_Å3_per_atom": 19.93, "magnetic_order": "none", "formation_energy_with_spin_orbit_eV_per_atom": -0.844, "band_gap_with_spin_orbit_eV": 0.0, "states_at_fermi_level_with_spin_orbit_per_eV_per_atom": 0.12, "dimensions_of_bonding": 3, "is_polar": true, "nearest_neighbours_Å": {"Au–Ge": 2.62, "Lu–Au": 2.92}, "neighbours": {"Lu": "6 Au (3 at 2.92 and 3 at 3.32 Å), 6 Ge (3 at 2.93 and 3 at 3.30 Å) and 2 Lu at 3.58 Å", "Au": "4 Ge (3 at 2.62 and 1 at 2.90 Å) and 6 Lu (3 at 2.92 and 3 at 3.32 Å)", "Ge": "4 Au (3 at 2.62 and 1 at 2.90 Å) and 6 Lu (3 at 2.93 and 3 at 3.30 Å)"}, "lowest_mixture_of_other_formulas": [{"formula": "LuAu2", "space_group": "I4/mmm", "share_of_atoms": 0.5, "formation_energy_eV_per_atom": -0.918, "structure_is_from": "the Materials Project"}, {"formula": "Lu3Ge4", "space_group": "Cmcm", "share_of_atoms": 0.389, "formation_energy_eV_per_atom": -0.763, "structure_is_from": "the Materials Project"}, {"formula": "Ge", "share_of_atoms": 0.111}], "energy_above_that_mixture_meV_per_atom": -66}, "measured": ["Measured at an unlisted temperature: a = 4.378 Å and c = 7.114 Å (Pöttgen et al., Journal of Alloys and Compounds, 1996; COD 1510166). The relaxed volume is 1.3% larger. In the measured cell, the relaxed fractional coordinates put every atom within 0.03 Å of its measured place.", "The measured Debye temperature is 247 K, from the low-temperature heat capacity, on a single crystal (Kurumaji et al., arXiv:2501.08973, 2025).", "The measured Sommerfeld coefficient is 0.741 mJ/K² per mole of formula units, from the low-temperature heat capacity, on a single crystal (Kurumaji et al., arXiv:2501.08973, 2025).", "Measured: Sommerfeld coefficient 0.247 mJ/(K² mol of atoms) (from the low-temperature heat capacity, on a single crystal).", "Measured: volume 19.68 Å³/atom (diffraction)."], "structure": {"cell": {"a": 4.394, "c": 7.151}, "sites": [["Lu", "2a", 0, 0, 0], ["Au", "2b", "1/3", "2/3", 0.2015], ["Ge", "2b", "1/3", "2/3", 0.7957]], "relaxed_in": "r²SCAN", "before_relaxation": {"source": "a measured one from the Crystallography Open Database", "space_group": "P6_3mc", "cell": {"a": 4.378, "c": 7.114}, "sites": [["Lu", "2a", 0, 0, 0], ["Au", "2b", "1/3", "2/3", 0.2059], ["Ge", "2b", "1/3", "2/3", 0.7945]]}}, "notes_on_the_results": {"notes": ["Another structure of this formula, one built by analogy with a form of LuAuSn, in space group F-43m, lies 40 meV per atom above the crystal.", "Not all of this formula's structures in our list were calculated, and another may lie nearer to the crystal in energy than the one that is 40 meV per atom higher.", "The relaxed crystal is itself among the listed phases, one from the Materials Project, and the Materials Project or the COD lists a sample in its space group.", "No lower state came from starting with parallel spins.", "It has no gap, as the valence and conduction bands overlap, by at least 0.50 eV.", "With spin–orbit coupling it has no gap, as the valence and conduction bands overlap by at least 0.41 eV. Without it there is none, as they overlap by at least 0.50 eV. The two overlaps come from different k-points, so a change in them needn't all be the coupling's."]}, "run_times": {"relaxation_and_ground_state": ["Our DFT code, r²SCAN single point, 5 runs (6 atoms): from 10 s (320 k-points, light settings) to 18 s (847 k-points) on 4 vCPUs (AMD EPYC), summing to 74 s.", "Our DFT code, r²SCAN relaxation (6 atoms, 486 k-points, 6 steps): 18 s on 4 vCPUs (AMD EPYC).", "Our DFT code, r²SCAN single point with band energies, 3 runs (6 atoms, 486 k-points): from 10 s (bands at 6 k-points) to 28 s (bands at 155 k-points) on 4 vCPUs (AMD EPYC), summing to 50 s.", "Our DFT code, r²SCAN single point with band energies (6 atoms, 486 k-points, bands at 469 k-points): 13 s on 16 vCPUs (AMD EPYC).", "Our DFT code, r²SCAN single point with density of states (6 atoms, 196 k-points, 1,568-point k-mesh for the density of states): 21 s on 4 vCPUs (AMD EPYC).", "Our DFT code, r²SCAN+SOC single point with density of states (6 atoms, 196 k-points, 1,568-point k-mesh for the density of states): 21 s on 16 vCPUs (AMD EPYC).", "Our DFT code, r²SCAN+SOC single point with band energies (6 atoms, 196 k-points, bands at 9 k-points): 29 s on 4 vCPUs (AMD EPYC).", "Together these used 22 vCPU-minutes."]}}